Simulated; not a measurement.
{"material": "rutile TiO₂ with 1 Mg for Ti and 2 F for O in 8 formula units, in the lowest arrangement found, stress-free", "wanted": "its energy against competing phases", "series": ["rutile TiO₂ with 1 Mg for Ti in 8 formula units, made neutral, in the lowest arrangement found, stress-free: what makes it neutral changes", "rutile TiO₂ with n times 1 Mg for Ti and 2 F for O, in the lowest arrangement found, stress-free: the share changes", "rutile TiO₂ with 1 M for Ti and 2 F for O in 8 formula units, in the lowest arrangement found, stress-free: M changes"], "method": "Plane-wave PAW DFT in VASP 6.6.1 (a patched build, r10), at 0 K and without spin, in a neutral periodic cell, Ti₇MgO₁₄F₂. It has a cutoff of 600 eV, mostly the GW potentials, a correction for Pulay stress, and 16 k-points, moved a quarter of a step off Γ. The learned potential PET-MAD relaxed all 29 distinct arrangements of the added and missing atoms. It then searched for distortions from 203 shaken starts, and PBEsol relaxed its lowest 5 minima and went on from the lowest. The arrangements had two searches, of which the second and longer favoured symmetric ones, and replaced the first only if PBEsol put it 3 meV per formula unit lower. Each functional relaxed the atoms and the lattice itself, and went on downhill wherever a vibration at Γ was unstable, alone or with a strain, whose stiffness was taken from the learned potential. So only distortions with this cell's period were tried. Each other phase has its own search and relaxations, in a cell and on a k-mesh of its own. The α-PbO₂-type cell had no test of its vibrations in DFT. HSE06's energies are for the r²SCAN+rVV10 structures, as PBEsol's on a fine k-mesh plus the hybrid's change from it on a coarse one.", "definitions": "A formula unit is that of the undoped host, TiO₂, with its share of any added or missing atoms. Energies have no zero-point or thermal part, and no surfaces. A cell's framework is the bonds of the cations on Ti's sites, up to 1.3 times each one's mean length. The cell counts as its phase while it keeps most of the ideal framework's bonds, gains few others, and keeps roughly its shape, so it may be tilted, distorted, or rebuilt around a dopant. Coordinations are Hoppe's effective ones.", "known_errors": ["Against measurements, where the first method is judged by marks that were set beforehand.", "The enthalpy from undoped rutile to anatase, brookite and α-PbO₂-type TiO₂, in r²SCAN+rVV10, PBEsol, the LDA and HSE06: 3 changes are off by 169%, 287%, 240% and 305% of their mean size (mark 50%); the sign is right in 0, 0, 0 and 0 of 3 (mark 100%). That misses.", "Every method here puts undoped anatase, brookite and α-PbO₂-type TiO₂ below rutile, though all three are measured to lie above it.", "In four cases, finer k-meshes moved these energies by up to 1.5 meV per formula unit (6% of that difference), and HSE06's by up to 4 meV (1% of that one).", "A doped cell is one arrangement, and not an average over them. So the arrangement, and the cell's shape, can decide the sign of a change, and of a trend with the share.", "The learned potential slightly favours polar forms. Of the first 135 cells that were searched again from another seed, two ended lower, by 1 and 4 meV per formula unit. "], "the anatase phase's energy over the rutile one's, in meV per formula unit": {"r²SCAN+rVV10": 55.8, "PBEsol": -2.7, "LDA": 26.5, "HSE06": -20.7, "methods_agree_on_the_sign": "no"}, "the α-PbO₂-type phase's energy over the rutile one's, in meV per formula unit": {"r²SCAN+rVV10": -3.9, "PBEsol": 2.5, "LDA": -7.6, "HSE06": 20.4, "methods_agree_on_the_sign": "no"}, "changes": {"from": "rutile TiO₂, stress-free", "the anatase phase's energy over the rutile one's, in meV per formula unit": {"r²SCAN+rVV10": 60.1, "PBEsol": 60.1, "LDA": 61.1, "HSE06": 70.6, "methods_agree_on_the_sign": "yes"}, "the α-PbO₂-type phase's energy over the rutile one's, in meV per formula unit": {"r²SCAN+rVV10": 22.7, "PBEsol": 24.9, "LDA": 20.9, "HSE06": 26.6, "methods_agree_on_the_sign": "yes"}}, "each_phase_in_r²SCAN+rVV10": {"rutile": {"space_group": "C2/m", "a_b_c_A": [4.613, 4.613, 2.959], "volume_per_formula_unit_A3": 31.47, "mean_bond_A_and_coordination": {"Ti": [1.94, 5.7], "Mg": [2.014, 6.0]}, "framework's_bonds": {"ideal": 48, "lost": 0, "new": 0}, "largest_shift_from_an_ideal_site_A": 0.18, "HSE06_gap_eV": 3.74}, "anatase": {"space_group": "Cm", "a_b_c_A": [3.769, 3.841, 9.507], "volume_per_formula_unit_A3": 34.4, "mean_bond_A_and_coordination": {"Ti": [1.934, 5.7], "Mg": [2.005, 5.8]}, "framework's_bonds": {"ideal": 48, "lost": 0, "new": 0}, "largest_shift_from_an_ideal_site_A": 0.16, "HSE06_gap_eV": 3.58}, "α-PbO₂-type": {"space_group": "C2", "a_b_c_A": [4.534, 5.518, 4.919], "volume_per_formula_unit_A3": 30.77, "mean_bond_A_and_coordination": {"Ti": [1.931, 5.4], "Mg": [2.014, 5.9]}, "framework's_bonds": {"ideal": 48, "lost": 0, "new": 0}, "largest_shift_from_an_ideal_site_A": 0.13, "HSE06_gap_eV": 4.32}}, "run_times": ["a search with the learned potential PET-MAD, 3 runs (24 atoms): 92 to 133 s each on 16 vCPUs (AMD EPYC).", "a search with the learned potential PET-MAD, 3 runs (24 atoms): 113 to 156 s each on 32 vCPUs (AMD EPYC, Intel Xeon).", "PBEsol relaxation in VASP, 20 runs (24 atoms): 42 to 536 s each on 16 vCPUs (AMD EPYC, Intel Xeon).", "PBEsol forces on displaced atoms in VASP, 8 runs (24 atoms): 615 to 1,347 s each on 16 vCPUs (AMD EPYC, Intel Xeon).", "r²SCAN+rVV10 relaxation in VASP, 3 runs (24 atoms): 354 to 1,199 s each on 16 vCPUs (AMD EPYC).", "PBEsol permittivity and Born charges by perturbation theory in VASP, 3 runs (24 atoms): 513 to 1,495 s each on 16 vCPUs (AMD EPYC).", "r²SCAN+rVV10 forces on displaced atoms in VASP, 8 runs (24 atoms): 445 to 1,701 s each on 16 vCPUs (AMD EPYC, Intel Xeon).", "r²SCAN+rVV10 relaxation under constant forces in VASP, 2 runs (24 atoms): 863 to 1,282 s each on 16 vCPUs (AMD EPYC).", "r²SCAN+rVV10 levels on a fine mesh in VASP (24 atoms): 520 s on 16 vCPUs (AMD EPYC).", "PBEsol relaxation under constant forces in VASP (24 atoms): 526 s on 16 vCPUs (AMD EPYC).", "PBEsol levels on a fine mesh in VASP, 4 runs (24 atoms): 149 to 346 s each on 16 vCPUs (AMD EPYC).", "LDA relaxation in VASP, 3 runs (24 atoms): 74 to 305 s each on 16 vCPUs (AMD EPYC).", "LDA forces on displaced atoms in VASP, 4 runs (24 atoms): 111 to 913 s each on 16 vCPUs (AMD EPYC).", "LDA permittivity and Born charges by perturbation theory in VASP (24 atoms): 1,167 s on 16 vCPUs (AMD EPYC).", "LDA relaxation under constant forces in VASP (24 atoms): 443 s on 16 vCPUs (AMD EPYC).", "LDA levels on a fine mesh in VASP (24 atoms): 258 s on 16 vCPUs (AMD EPYC).", "HSE06 single point in VASP, 3 runs (24 atoms): 550 to 690 s each on 32 vCPUs (AMD EPYC, Intel Xeon).", "dielectric-dependent hybrid single point in VASP (24 atoms): 416 s on 32 vCPUs (Intel Xeon)."]}